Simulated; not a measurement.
{"material": "amorphous Al₆₂Si₂₀B₁₈ oxide", "family": "silicate glasses and oxynitrides", "design": {"base": "Al", "second": "B", "second_percent": 18, "third": "Si", "third_percent": 20, "fourth": null, "fourth_percent": 0, "nitrogen": 0}, "nominal_atomic_percent": {"Al": 23.85, "B": 6.92, "O": 61.54, "Si": 7.69}, "method": "One cell of this glass, which learned potentials quenched from the melt and DFT then relaxed. One cell's values scatter about the glass's. Springs kept the hot anions from pairing. So fast a quench leaves more disorder than a real glass has, and the composition may really crystallise or unmix. VASP then calculated the cells in r²SCAN+rVV10 at one k-point, without spin. A cell counts as relaxed if no force is over 0.15 eV/Å. A learned potential proposes how the ions follow a strain or a field, and directions in which it slides are pinned. That can leave one cell's modulus a fifth too high. The moduli are Voigt's averages, an upper bound. Neighbours are counted within 1.32 times the cation's usual distance to its three nearest anions, and their means are over the cations. The mean bond length averages each kind of bond's median. The formation energy is from the elements' crystals and molecules, whose runs had their own cutoff and k-meshes, with no correction. The electrons' responses are plain r²SCAN's. The spectrum is of independent electrons on a finer mesh, with the empty bands raised by HSE06's shift. Tauc's line is fitted where α is 30,000 to 200,000 per cm, and no gap is given where it ends well below the cells' lowest transitions. The index is at 633 nm, from ε∞ in a finite field, with that spectrum's dispersion.", "check_against_measurements": {"summary": "Against measurements on dense films and bulk glasses of oxides and oxynitrides, this method's mean error, and its root-mean-square error in a change, were: density 1% low and 5% (45 cases); Young's modulus 18% low and 21% (29 cases); index 1% high and 3% (34 cases); dielectric constant κ 3% low and 37% (76 cases); Tauc gap 13% low and 23% (31 cases, and 1 with no value). Over amorphous materials of all sorts, they were 1% high and 2% for 50 bond lengths, and 1% high and 13% for 53 coordination numbers. No formation energy or thermal conductivity was compared.", "properties": {"density": {"bar": "met", "least_change_taken_as_resolved": "12%"}, "Young's modulus": {"bar": "missed, with an error in a change of 21% (23% among films), against a bar of 11% and 64% for predicting no change", "least_change_taken_as_resolved": "26%"}, "refractive index": {"bar": "missed, with an error in a change of 4.1% among films, against a bar of 3.5% and 19% for predicting no change", "least_change_taken_as_resolved": "7%"}, "dielectric constant κ": {"bar": "missed, with an error in a change of 37% (45% among films), against a bar of 15% and 90% for predicting no change", "least_change_taken_as_resolved": "57%"}, "Tauc gap": {"bar": "missed, with an error in a change of 23%, against a bar of 9% and 39% for predicting no change", "least_change_taken_as_resolved": "26%"}, "mean bond length": {"bar": "missed, with an error in a change of 2.7% among films, against a bar of 2% and 22% for predicting no change", "least_change_taken_as_resolved": "4%"}, "mean coordination number": {"bar": "missed, with an error in a change of 13% (15% among films), against a bar of 10% and 69% for predicting no change", "least_change_taken_as_resolved": "17%"}}}, "atoms_in_the_cell": {"Al": 23, "B": 7, "O": 61, "Si": 8}, "density_g_per_cm3": 2.6, "youngs_modulus_gpa": 80.024, "mean_coordination": 4.026, "mean_bond_length_angstrom": 1.698, "formation_energy_ev_per_atom": -2.992, "bulk_modulus_gpa": 57.31, "shear_modulus_gpa": 31.573, "failures": [], "structure_from_the_learned_potential": {"cubic_cell_side_angstrom": 10.662, "positions_angstrom": {"Al": [[0.749, 4.341, 3.117], [1.607, 10.581, 4.054], [4.925, 3.641, 6.396], [4.329, 0.214, 7.902], [3.116, 5.66, 7.835], [8.06, 9.957, 0.594], [9.579, 7.257, 0.116], [1.707, 1.611, 7.891], [6.373, 0.565, 9.711], [10.594, 6.612, 7.589], [1.935, 7.926, 5.934], [5.558, 2.864, 1.115], [2.969, 3.841, 1.696], [6.22, 9.034, 7.376], [1.589, 4.621, 6.062], [4.435, 9.176, 4.545], [9.907, 0.898, 9.348], [10.428, 2.49, 1.31], [3.388, 1.326, 5.213], [0.051, 9.779, 6.821], [6.391, 3.544, 9.293], [5.577, 3.181, 3.809], [6.009, 8.18, 10.374]], "B": [[9.422, 4.969, 1.349], [7.024, 5.293, 4.786], [8.226, 7.699, 8.73], [3.513, 1.787, 10.076], [0.76, 2.423, 5.35], [9.192, 5.252, 6.021], [5.589, 7.019, 3.729]], "O": [[6.802, 6.418, 4.102], [9.46, 2.146, 2.715], [3.174, 7.379, 7.317], [7.762, 8.011, 10.017], [5.599, 8.361, 3.575], [3.23, 1.165, 6.935], [6.561, 2.14, 10.454], [10.036, 2.54, 8.856], [9.462, 7.082, 8.889], [7.83, 1.156, 4.575], [1.579, 9.339, 0.583], [4.467, 6.236, 3.663], [3.211, 5.105, 0.531], [4.735, 2.367, 5.111], [1.223, 9.65, 5.484], [0.662, 8.163, 7.261], [7.605, 8.007, 7.594], [3.831, 2.386, 0.611], [4.564, 3.572, 2.495], [7.946, 0.129, 2.086], [6.128, 0.005, 8.043], [5.443, 3.132, 7.914], [9.642, 9.072, 0.799], [3.41, 4.549, 6.481], [10.024, 5.131, 2.574], [3.047, 8.096, 4.527], [0.615, 6.919, 0.264], [10.298, 1.597, 5.41], [1.34, 5.503, 7.66], [2.451, 7.424, 2.176], [8.324, 0.222, 9.745], [1.308, 2.823, 6.669], [3.074, 9.734, 8.335], [5.719, 4.371, 0.081], [1.785, 1.652, 4.581], [8.693, 6.013, 0.856], [9.073, 10.263, 6.423], [9.578, 3.821, 0.614], [2.965, 7.633, 10.034], [5.194, 8.289, 8.769], [6.716, 2.437, 2.643], [5.292, 6.885, 0.523], [10.61, 0.85, 0.405], [1.324, 3.094, 1.921], [2.352, 2.044, 9.437], [5.975, 4.389, 5.062], [9.707, 6.472, 6.081], [3.475, 10.614, 4.115], [0.656, 3.778, 4.767], [1.786, 6.267, 5.083], [0.556, 10.361, 2.731], [8.257, 2.105, 7.005], [7.873, 4.137, 8.702], [6.279, 9.84, 0.225], [8.215, 4.814, 5.192], [9.719, 4.362, 6.957], [0.452, 0.296, 8.125], [4.409, 5.61, 8.944], [5.036, 9.445, 6.171], [4.468, 0.937, 9.544], [2.362, 5.046, 3.047]], "Si": [[3.526, 8.268, 8.662], [4.59, 5.577, 10.56], [8.959, 3.282, 7.919], [8.064, 1.438, 2.977], [2.838, 6.589, 3.604], [1.929, 7.718, 0.666], [0.293, 10.061, 1.198], [8.834, 1.103, 5.858]]}}, "structure_relaxed_by_dft": {"cubic_cell_side_angstrom": 10.66, "positions_angstrom": {"Al": [[0.75, 4.339, 3.124], [1.609, 10.58, 4.047], [4.936, 3.632, 6.401], [4.328, 0.228, 7.915], [3.136, 5.664, 7.825], [8.057, 9.964, 0.609], [9.562, 7.269, 0.105], [1.71, 1.613, 7.901], [6.369, 0.56, 9.717], [10.605, 6.602, 7.592], [1.944, 7.929, 5.931], [5.563, 2.866, 1.13], [2.966, 3.832, 1.694], [6.222, 9.036, 7.358], [1.604, 4.611, 6.066], [4.438, 9.176, 4.517], [9.903, 0.9, 9.349], [10.428, 2.487, 1.307], [3.395, 1.319, 5.213], [0.059, 9.775, 6.824], [6.384, 3.538, 9.298], [5.574, 3.189, 3.814], [6.003, 8.176, 10.372]], "B": [[9.415, 4.969, 1.342], [7.033, 5.298, 4.775], [8.211, 7.672, 8.717], [3.511, 1.774, 10.097], [0.756, 2.426, 5.359], [9.204, 5.272, 6.017], [5.586, 7.013, 3.696]], "O": [[6.806, 6.413, 4.07], [9.459, 2.141, 2.712], [3.187, 7.379, 7.306], [7.751, 7.987, 10.007], [5.584, 8.354, 3.524], [3.23, 1.169, 6.937], [6.553, 2.137, 10.458], [10.031, 2.543, 8.863], [9.461, 7.073, 8.879], [7.821, 1.161, 4.587], [1.582, 9.345, 0.569], [4.466, 6.223, 3.647], [3.203, 5.093, 0.522], [4.738, 2.368, 5.112], [1.228, 9.65, 5.482], [0.674, 8.16, 7.266], [7.581, 7.975, 7.584], [3.831, 2.374, 0.636], [4.562, 3.582, 2.503], [7.929, 0.125, 2.102], [6.123, 10.659, 8.048], [5.434, 3.108, 7.925], [9.636, 9.075, 0.788], [3.425, 4.545, 6.48], [10.021, 5.12, 2.572], [3.049, 8.096, 4.515], [0.602, 6.933, 0.252], [10.285, 1.605, 5.409], [1.363, 5.507, 7.66], [2.456, 7.426, 2.166], [8.321, 0.227, 9.753], [1.304, 2.826, 6.685], [3.071, 9.741, 8.325], [5.712, 4.365, 0.089], [1.785, 1.648, 4.594], [8.687, 6.021, 0.856], [9.072, 10.27, 6.45], [9.574, 3.815, 0.605], [2.961, 7.631, 10.025], [5.194, 8.297, 8.767], [6.712, 2.438, 2.648], [5.283, 6.885, 0.534], [10.609, 0.852, 0.406], [1.323, 3.086, 1.926], [2.354, 2.037, 9.448], [5.981, 4.396, 5.073], [9.728, 6.491, 6.068], [3.474, 10.616, 4.101], [0.656, 3.783, 4.773], [1.802, 6.26, 5.084], [0.549, 10.346, 2.732], [8.249, 2.135, 7.006], [7.861, 4.155, 8.714], [6.283, 9.83, 0.229], [8.222, 4.821, 5.195], [9.72, 4.398, 6.985], [0.454, 0.297, 8.132], [4.425, 5.613, 8.94], [5.049, 9.427, 6.14], [4.468, 0.919, 9.565], [2.356, 5.045, 3.034]], "Si": [[3.525, 8.275, 8.655], [4.586, 5.575, 10.561], [8.958, 3.304, 7.933], [8.059, 1.439, 2.988], [2.834, 6.584, 3.601], [1.925, 7.719, 0.659], [0.292, 10.058, 1.192], [8.827, 1.111, 5.873]]}}, "run_times": ["melt and quench on the learned potential PET-MAD-S 1.6 (with VASP's single points, to correct its pressure), 6 runs (96 to 104 atoms): 4,361 to 8,158 s each on 4 vCPUs (AMD EPYC, Intel Xeon).", "r²SCAN+rVV10 relaxation in VASP, 6 runs (96 to 104 atoms): 251 to 376 s each on 16 vCPUs (AMD EPYC, Intel Xeon).", "r²SCAN response to a field in VASP, 4 runs (96 to 104 atoms): 548 to 1,813 s each on 16 vCPUs (AMD EPYC, Intel Xeon).", "r²SCAN response to a field in VASP (again, by damped steps, as the Born charges had missed their sum rule) (104 atoms): 2,202 s on 16 vCPUs (AMD EPYC).", "r²SCAN+rVV10 force constants in VASP, 4 runs (96 to 104 atoms): 328 to 781 s each on 16 vCPUs (AMD EPYC).", "r²SCAN+rVV10 elastic constants in VASP, 6 runs (96 to 104 atoms): 564 to 1,057 s each on 16 vCPUs (AMD EPYC, Intel Xeon).", "HSE06 levels in VASP, 4 runs (96 to 104 atoms): 69 to 129 s each on 16 vCPUs (AMD EPYC, Intel Xeon).", "r²SCAN optical spectrum in VASP, 4 runs (96 to 104 atoms): 434 to 517 s each on 16 vCPUs (AMD EPYC)."]}